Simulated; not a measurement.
{"formula": "RuO2", "space_group": "P4_2/mnm", "property": "core-level shift in X-ray photoemission", "of": {"line": "Ru 3d", "reference": "ruthenium, in space group 194"}, "method": {"name": "r²SCAN without spin–orbit coupling, with a core electron lifted to the Fermi level on one atom in a supercell of 48 atoms, and the valence electrons relaxed (ΔSCF). Our own script subtracts the reference crystal's result", "program": "VASP 6.6.1", "known_error": "Our only tests on magnets were ten lines of Fe, Co, Ni, NiO, Co₃Sn₂S₂, CuBi₂O₄ and VN (to which r²SCAN gives moments), of which divalent Cu's lay 1.5 eV below the measured one, and the others from 0.7 below to 0.4 above, while in ionic oxides without moments most lines were about 1 eV too high."}, "notes": ["A positive shift is a higher binding energy than the reference's. The initial-state part is from the level's depth in the ground state, and the screening part is positive where the hole is screened less well than in the reference. Satellites, vibrations and surfaces are left out.", "The level's depth is from the crystal's own cell, and the screening part from two runs of the supercell with the same settings, with the hole and without. There the hole's atom is a species of its own, and the others may have softer PAW files.", "The reference was calculated at its measured structure.", "The remaining notes are on the crystal's structure and ground state.", "Without a U, r²SCAN can turn an insulating oxide or halide with moments into a metal.", "r²SCAN can give a metal moments that are too large, or that the real one lacks, and can choose the wrong order."], "caution": "Some of these results are doubtful; see the notes after them.", "values": {"binding_energy_from_the_fermi_level_eV": 280.63, "binding_energy_shift_eV": 0.63, "initial_state_part_eV": 0.7, "screening_part_eV": -0.07, "counted_from": "the Fermi level", "reference_counted_from": "the Fermi level"}, "structure": {"cell": {"a": 4.497, "c": 3.111}, "sites": [["Ru", "2a", 0, 0, 0], ["O", "4f", 0.3045, 0.3045, 0]], "relaxed_in": "r²SCAN", "starting_structure": "a measured one from the Crystallography Open Database"}, "ground_state": {"method": "r²SCAN", "program": "our DFT code", "energy_above_hull_meV_per_atom": 0, "magnetic_order": "antiferromagnetic"}, "notes_on_the_results": {"notes": ["The spins were started in the crystal's antiferromagnetic order. The reference, ruthenium, is calculated with no moments allowed, so any shift includes what the moments themselves do. The calculated moment on Ru, if it is real, would split the line into a multiplet. That is left out, since the level is averaged over both spins, so a spectrum's tallest peak may lie elsewhere. The hole changes its atom's valence moment from 0.7 to 0.2 μB. A real line then has satellites, and this is the energy of its best screened part.", "A magnetic oxide or halide that has no gap here may be a false metal, whose orbitals can rearrange throughout the supercell once the hole lowers the symmetry, and so make the hole too cheap. A cell of 24 atoms gives the same cost within 0.1 eV, which shows no sign of such a rearrangement. It doesn't tell whether the real crystal has a gap.", "The remaining notes are on the crystal's structure and ground state.", "The ground state leaves out spin–orbit coupling, which is strong on Ru, and can change or remove the moments, and with them the order and any gap."]}, "run_times": {"this_property": ["VASP, r²SCAN ground state with its core levels, 2 runs: 35 s (2 atoms, 9,216 k-points) and 59 s (6 atoms, 1,408 k-points, spin-polarised) on 16 vCPUs (AMD EPYC).", "VASP, r²SCAN ΔSCF core-level binding energy from a ground state and a core-hole run, 3 runs: from 7.2 min (36 atoms, 4×4×4 k-mesh) to 25 min (48 atoms, 75 k-points, spin-polarised) on 16 vCPUs, summing to 43 min.", "Together these used 12 vCPU-hours.", "Its runs, timed or not, include those on its reference."]}}